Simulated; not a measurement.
{"formula": "Cs3Er(AsO4)2", "space_group": "P-3m1", "property": "Bader charges", "method": {"name": "r²SCAN, with Bader's analysis of the density", "program": "our DFT code", "known_error": "In our tests on ten compounds of lanthanides with 4f in the core, our DFT code's charge on the lanthanide was 0.03 to 0.08 e higher than VASP's, and no other element's differed by more."}, "notes": ["A Bader charge is not an oxidation state: in a salt it's usually smaller, and in an alloy it also counts how the atoms share the space.", "Our own script averages the atoms' charges, and gives any maximum of the density on a bond between two like atoms of a non-metal or metalloid to those atoms.", "The remaining notes are on the crystal's structure and ground state.", "Er is calculated as trivalent, with its 4f electrons held in the core, so their moment and levels are left out. Its PAW file is pslibrary's, regenerated with an added f projector that was set by agreement with VASP.", "The gap in r²SCAN is usually too narrow, but the 4f levels that are left out, above all Pr's and Tb's, can really lie inside a wide gap, and make the real one narrower still."], "structure": {"cell": {"a": 5.942, "c": 8.617}, "sites": [["Cs", "1a", 0, 0, 0], ["Cs", "2d", "1/3", "2/3", 0.241], ["Er", "1b", 0, 0, 0.5], ["As", "2d", "1/3", "2/3", 0.7122], ["O", "2d", "1/3", "2/3", 0.9057], ["O", "6i", 0.1774, 0.8226, 0.6472]], "relaxed_in": "r²SCAN", "starting_structure": "a calculated one from the Alexandria database"}, "values": {"mean_charges_e": {"Cs": 0.87, "Er": 2.3, "As": 2.8, "O": -1.32}, "mean_basin_volumes_Å3": {"Cs": 33.3, "Er": 12.8, "As": 7.4, "O": 17.0}}, "ground_state": {"method": "r²SCAN", "program": "our DFT code", "energy_above_hull_meV_per_atom": 0, "magnetic_order_without_4f_moments": "none"}, "run_times": {"this_property": ["Our DFT code, r²SCAN single point with Bader charges (14 atoms, 240 k-points): 39 s on 4 vCPUs (Intel Xeon)."]}}